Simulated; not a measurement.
{"formula": "Cu2CdSiS4", "space_group": "Pmn2_1", "property": "second-order optical susceptibility", "method": {"name": "r²SCAN perturbation theory to third order, for the electrons at low frequency with the ions held", "program": "The DFT code, with our own scripts for the figures over directions", "known_error": "In our tests on CdTe, ZnGeP₂, GaAs and ZnO, whose gaps in r²SCAN are under 1.5 eV, the largest entries were 1.2, 1.2, 1.35 and 3.2 times those measured with infrared light (ZnO's by Zu et al., arXiv:2304.14532), and a smaller entry was far rougher."}, "notes": ["The response has local fields but no excitons, and keeps r²SCAN's own gap, which is about 1.4 eV on its k-mesh, though a mesh can miss the band edges.", "d is half of χ⁽²⁾, in Voigt's notation with x, y and z along a, b and c. Symmetry, and Kleinman's at low frequency, gives the entries that aren't listed, and all change sign in the inverted crystal.", "A powder's d is Kurtz and Perry's root mean square over orientations, which ignores phase matching. The largest d is a size, without its sign.", "Where copper's 3d shell is filled, it lies too high in r²SCAN, which tends to make the gap far too narrow, so the electrons' response may be several times too large.", "The remaining notes are on the crystal's structure and ground state.", "r²SCAN puts Cu's and Ag's filled d levels too high, so such a compound's gap is typically 0.6 to 1.1 eV too narrow, and can close."], "structure": {"cell": {"a": 7.61, "b": 6.439, "c": 6.241}, "sites": [["Cu", "4b", 0.2485, 0.1752, 0], ["Cd", "2a", 0, 0.3469, 0.4969], ["Si", "2a", 0, 0.6809, 0.9934], ["S", "2a", 0, 0.3589, 0.9041], ["S", "2a", 0, 0.7086, 0.3359], ["S", "4b", 0.2238, 0.8405, 0.8653]], "relaxed_in": "r²SCAN", "starting_structure": "a calculated one from the Materials Project"}, "values": {"powder_d_pm_per_V": 2.96, "largest_d_with_pump_and_harmonic_polarised_alike_pm_per_V": 6.72, "light_polarised_for_that_d": "along c", "d_pm_per_V": {"d33": 6.72, "d32": 0.63, "d31": -0.1}, "refractive_indices_for_light_polarised": {"along a": 2.569, "along b": 2.579, "along c": 2.638}, "miller_ratio_pm_per_V": 0.016}, "ground_state": {"method": "r²SCAN", "program": "dft", "energy_above_hull_meV_per_atom": 0, "magnetic_order": "none"}, "notes_on_the_results": {"notes": ["Miller's ratio is the powder's d over the cube of the mean linear susceptibility. The run bounds its own numerical error at 0.06 pm/V in an entry of d."]}, "run_times": {"this_property": ["r²SCAN DFPT Raman tensors and χ⁽²⁾ with their ground state (16 atoms, 48 k-points, 640-point k-mesh for the field's response in a reduced basis): 35 min on 16 vCPUs (AMD EPYC)."]}}